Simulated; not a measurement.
{"formula": "CeNi2Sb2", "space_group": "P4/nmm", "property": "Mössbauer parameters", "of": {"nucleus": "121Sb"}, "method": {"name": "r²SCAN", "program": "dft", "known_error": "In our tests its isomer shifts missed 16 measured ones by 0.5 mm/s on average, and its quadrupole couplings missed 83 measured ones of various elements, three of them Sb's, by 10% in the median."}, "notes": ["The parameters are for atoms at rest. Velocities are for the γ ray of 37.13 keV. The coupling is eQVzz, for the ground level's tabulated quadrupole moment Q of −543 mb (Stone, IAEA, INDC(NDS)-0833, 2021). A site's number counts its element's sites in the structure's order.", "The hyperfine field rests on the calculated magnetic order, leaves out its orbital and dipolar parts, and isn't given as a value. At Sb in Pd₂MnSb it was 15% too large (Phys. Rev. C 13, OSTI 7362589).", "The isomer shift is against InSb, from the density at the nucleus by a straight line that is fitted to the measured shifts of 16 sites. In our tests that line put InSb itself at +0.47 mm/s, and not at zero. How well it ranks similar crystals hasn't been tested.", "Spin–orbit coupling is left out, which can move the gradients at and beside Ce and Sb. In our tests it moved some heavy elements' by next to nothing, and Bi's in Bi₂Se₃ by over half.", "The gradients are those of the magnetic state, whose order, uneven filling of the orbitals or slight distortion can give a site a gradient or an asymmetry that the structure's symmetry forbids.", "The remaining notes are on the crystal's structure and ground state.", "r²SCAN leaves the 4f electron of trivalent Ce at the Fermi level, which can make an insulator a metal. A partly filled 4f shell has several states in r²SCAN, and a calculation can end in one that is up to 0.1 eV per atom above the lowest.", "r²SCAN can give a metal moments that are too large, or that the real one lacks, and can choose the wrong order."], "caution": "Some of these results are doubtful; see the notes after them.", "values": {"sites": {"Sb1": {"isomer_shift_mm_per_s": 0.44, "quadrupole_coupling_mm_per_s": 8.32, "Vzz_1e21_V_per_m2": -19.0, "asymmetry": 0.05, "Vzz_axis": "along c", "contact_hyperfine_field_T": null}, "Sb2": {"isomer_shift_mm_per_s": 2.26, "quadrupole_coupling_mm_per_s": -0.36, "Vzz_1e21_V_per_m2": 0.83, "asymmetry": 0.53, "Vzz_axis": "along c (towards a neighbouring Ni)", "contact_hyperfine_field_T": null}}, "mean_isomer_shift_mm_per_s": 1.35}, "structure": {"origin_choice": 2, "cell": {"a": 4.48, "c": 9.905}, "sites": [["Ce", "2c", 0.25, 0.25, 0.2387], ["Ni", "2a", 0.75, 0.25, 0], ["Ni", "2c", 0.25, 0.25, 0.6206], ["Sb", "2b", 0.75, 0.25, 0.5], ["Sb", "2c", 0.25, 0.25, 0.8733]], "relaxed_in": "r²SCAN", "starting_structure": "a calculated one from the Materials Project"}, "ground_state": {"method": "r²SCAN", "program": "dft", "energy_above_hull_meV_per_atom": 0, "magnetic_order": "antiferromagnetic", "kind_of_order_is_decided_in_this_method": false}, "notes_on_the_results": {"notes": ["At Sb1 the calculation gives a contact hyperfine field of size 1.6 T.", "At Sb2, a coarser mesh of k-points changes the quadrupole coupling by 0.04 mm/s.", "At Sb2 the calculation gives a contact hyperfine field of size 0.3 T.", "By Löwdin's projections, Sb1's valence shell holds 1.62 s and 3.52 p electrons, of which the p orbital along the axis of Vzz holds 1.32 electrons, and the two across it 1.10 each on average; Sb2's valence shell holds 1.54 s and 3.77 p electrons, of which the p orbital along the axis of Vzz holds 1.25 electrons, and the two across it 1.26 each on average. These counts move charge from anions to cations, so they compare only between sites with like neighbours, and to about 0.03 electron. In our tests such counts followed large changes of a gradient, but not always those of about 10%. In a few test crystals an s electron was worth about −19 mm/s of shift, and a p electron +1.", "The remaining notes are on the crystal's structure and ground state.", "The magnetic order is undecided, since the lowest states are too close to rank with confidence.", "In its magnetic order, a distortion strains the crystal by up to 0.5% and shifts atoms by up to 0.02 Å, which is averaged out in the structure that is given."]}, "run_times": {"this_property": ["r²SCAN single point with electric field gradients, 2 runs (20 atoms, spin-polarised): 2.8 min (216 k-points) and 4.5 min (500 k-points) on 16 vCPUs (AMD EPYC).", "r²SCAN single point (20 atoms, 216 k-points, spin-polarised): 2.6 min on 16 vCPUs (AMD EPYC).", "Together these used 2.6 vCPU-hours."]}}